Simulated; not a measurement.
{"formula": "C10H16N2S2", "space_group": "C2/c", "property": "relaxed structure and formation energy", "method": {"name": "r²SCAN+rVV10", "program": "dft", "known_error": "On molecular and organic crystals with hydrogen in our tests, none with a Hubbard U, it put 14 formation energies 0.1 eV per atom below their measured enthalpies, and made volumes 5% too small, on average. Its competing phases and elements may have used any of our builds. Put on one zero, their energies agreed within 0.13 meV per atom in nine of ten, but about one magnetic run in fifty ended in another state."}, "notes": ["A learned potential took the relaxation's first steps, and DFT finished it. No distortion of lower symmetry was looked for, except any that an order of spins or orbitals brings, so the crystal may be unstable against one.", "The hull is built from a list of measured and predicted phases of these elements, in the same method. Most of those were relaxed by a learned potential and then loosely by DFT, which in a few left the potential's cell as it was.", "The formation energy leaves out zero-point energy, which matters with so much hydrogen.", "The cohesive energy is relative to free atoms, and not to free molecules.", "An organic compound can lie far above the hull and still keep, since its bonds change only over high barriers.", "The groups are judged by their atoms' distances, and leave out bonds to metals.", "A label such as C1 counts that element's sites, in the structure's order.", "The formation energy is relative to graphite, H₂ molecules, N₂ molecules and orthorhombic S₈.", "Our list of phases has no other structure of this formula, so none was compared.", "In a crystal of molecules, the gap in r²SCAN+rVV10 was typically 35 to 45% narrower than by G₀W₀ in our tests."], "values": {"formation_energy_eV_per_atom": -0.105, "energy_above_hull_meV_per_atom": 121, "cohesive_energy_eV_per_atom": 4.45, "band_gap_eV": 3.16, "gap_is_direct": false, "least_direct_gap_eV": 3.18, "density_g_per_cm3": 1.44, "volume_Å3_per_atom": 8.79, "magnetic_order": "none", "covalent_groups_of_non_metals_per_formula_unit": {"C10H16N2S2": 1}, "dimensions_of_bonding": 0, "is_polar": false, "nearest_neighbours_Å": {"C–H": 1.09, "C–N": 1.33, "C–S": 1.67}, "neighbours": {"C1": "1 H at 1.10 Å and 3 C (1 at 1.51, 1 at 1.53 and 1 at 1.54 Å)", "C2": "2 H at 1.09 Å (107° apart) and 2 C at 1.53 and 1.54 Å (C–C–C 106°)", "C3": "1 N at 1.33 Å, 1 C at 1.51 Å and 1 S at 1.67 Å", "C4": "2 H at 1.09 Å (108° apart), 1 N at 1.46 Å and 1 C at 1.53 Å (N–C–C 105°)", "C5": "3 H at 1.09 Å and 1 N at 1.44 Å", "H1, H2, H3, H4, H5, H6, H7 and H8": "1 C at 1.09 to 1.10 Å", "N": "3 C (1 at 1.33, 1 at 1.44 and 1 at 1.46 Å)", "S": "1 C at 1.67 Å"}, "lowest_mixture_of_other_formulas": [{"formula": "CH4", "space_group": "I-43m", "share_of_atoms": 0.333, "formation_energy_eV_per_atom": -0.258, "structure_is_from": "the Materials Project"}, {"formula": "(NH4)2S", "space_group": "Fm-3m", "share_of_atoms": 0.275, "formation_energy_eV_per_atom": -0.377, "structure_is_from": "OQMD"}, {"formula": "C", "share_of_atoms": 0.267}, {"formula": "(NH4)2S5", "space_group": "P2_1/c", "share_of_atoms": 0.125, "formation_energy_eV_per_atom": -0.3, "structure_is_from": "the Materials Project"}], "energy_above_that_mixture_meV_per_atom": 121}, "structure": {"cell": {"a": 20.591, "b": 5.539, "c": 10.918, "beta": 122.15}, "sites": [["C", "8f", 0.0394, 0.2338, 0.3207], ["C", "8f", 0.0549, 0.4548, 0.4182], ["C", "8f", 0.1036, 0.2328, 0.2918], ["C", "8f", 0.1326, 0.4465, 0.9547], ["C", "8f", 0.2215, 0.4678, 0.3703], ["H", "8f", 0.0105, 0.4076, 0.863], ["H", "8f", 0.0433, 0.0668, 0.3782], ["H", "8f", 0.0559, 0.4029, 0.5154], ["H", "8f", 0.1309, 0.2556, 0.9284], ["H", "8f", 0.1781, 0.471, 0.0684], ["H", "8f", 0.2156, 0.3583, 0.8179], ["H", "8f", 0.2331, 0.326, 0.3154], ["H", "8f", 0.2314, 0.0185, 0.5167], ["N", "8f", 0.1516, 0.4124, 0.365], ["S", "8f", 0.1123, 0.0319, 0.1872]], "relaxed_in": "r²SCAN+rVV10", "before_relaxation": {"source": "a measured one from the Crystallography Open Database", "space_group": "C2/c", "cell": {"a": 20.52, "b": 5.724, "c": 11.22, "beta": 122.01}, "sites": [["C", "8f", 0.0395, 0.231, 0.3192], ["C", "8f", 0.0549, 0.4442, 0.4142], ["C", "8f", 0.1042, 0.2324, 0.2908], ["C", "8f", 0.1305, 0.4508, 0.9441], ["C", "8f", 0.2202, 0.4661, 0.3609], ["H", "8f", 0.0127, 0.4406, 0.866], ["H", "8f", 0.044, 0.0863, 0.373], ["H", "8f", 0.0591, 0.3959, 0.5028], ["H", "8f", 0.1238, 0.2846, 0.9155], ["H", "8f", 0.1706, 0.4624, 0.0453], ["H", "8f", 0.2139, 0.3809, 0.8168], ["H", "8f", 0.2294, 0.3473, 0.3086], ["H", "8f", 0.236, 0.0289, 0.5418], ["N", "8f", 0.1509, 0.4082, 0.3594], ["S", "8f", 0.1137, 0.0381, 0.1899]]}}, "measured": ["Measured at 173 K: a = 20.520 Å, b = 5.724 Å, c = 11.220 Å and β = 122.01° (Madeley et al., Acta Crystallographica E, 2012; COD 2236139). The relaxed volume is 5.7% smaller. In the measured cell, the relaxed fractional coordinates put every atom but H within 0.11 Å of its measured place, and every H within 0.26 Å. A measured place of H is often rough, above all where it was found with X-rays, which hardly see H and put it too near the atom that it is bonded to."], "notes_on_the_results": {"notes": ["Its volume ends 6% smaller than in the measured structure from which it began. The calculation leaves out thermal and zero-point expansion.", "The strongest bonds, judged by their lengths, form separate C₁₀H₁₆N₂S₂ groups, and the shortest contact between those is H–H at 2.32 Å. Between atoms other than H it is C–N at 3.40 Å.", "No moments survive from a start with parallel spins.", "The band gap is indirect, from Γ to the zone-boundary point k = (1, 0, 0). The least direct gap lies at Γ. Here k is in the reciprocal axes of the conventional cell."]}, "run_times": {"relaxation_and_ground_state": ["The learned potential PET-MAD, first guess at the structure, which DFT may not use (60 atoms): 32 s on 4 vCPUs (AMD EPYC).", "r²SCAN+rVV10 single point (60 atoms, 24 k-points, spin-polarised): 9 s on 16 vCPUs (AMD EPYC).", "r²SCAN+rVV10 relaxation, 2 runs (60 atoms): 19 s (96 k-points, 2 steps) and 21 s (24 k-points, 14 steps) on 16 vCPUs (AMD EPYC).", "r²SCAN+rVV10 single point with band energies, 2 runs (60 atoms, 24 k-points): 8 s (bands at 18 k-points) and 15 s (bands at 58 k-points) on 16 vCPUs (AMD EPYC).", "Together these used 21 vCPU-minutes."]}}